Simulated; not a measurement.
{"formula": "Ba3Ag4Au4", "space_group": "Immm", "property": "electric field gradients and quadrupole couplings", "method": {"name": "r²SCAN", "program": "dft", "known_error": "These runs use's own PAW data, which differ from the ground state's."}, "notes": ["The gradients are for atoms at rest. Vzz is the tensor's principal value of largest size. A coupling is the size of eQVzz/h, for the isotope's tabulated quadrupole moment Q (Stone, IAEA, INDC(NDS)-0833, 2021). A site's number counts its element's sites in the structure's order.", "Spin–orbit coupling is left out, which can move the gradients at and beside Au. In our tests it moved some heavy elements' by next to nothing, and Bi's in Bi₂Se₃ by over half."], "caution": "Some of these results are doubtful; see the notes after them.", "structure": {"cell": {"a": 4.365, "b": 4.648, "c": 29.227}, "sites": [["Ba", "2a", 0, 0, 0], ["Ba", "4j", 0.5, 0, 0.3512], ["Ag", "4i", 0, 0, 0.2523], ["Ag", "4j", 0.5, 0, 0.0984], ["Au", "4i", 0, 0, 0.452], ["Au", "4j", 0.5, 0, 0.192]], "relaxed_in": "r²SCAN", "starting_structure": "a calculated one from the Alexandria database"}, "values": {"sites": {"Ba1": {"Vzz_1e21_V_per_m2": -3.87, "asymmetry": 0.53, "isotope": "137Ba", "quadrupole_coupling_size_MHz": 22.1, "highest_NQR_line_MHz": 11.6}, "Ba2": {"Vzz_1e21_V_per_m2": 2.24, "asymmetry": 0.41, "isotope": "137Ba", "quadrupole_coupling_size_MHz": 12.8, "highest_NQR_line_MHz": 6.56}, "Ag1": {"Vzz_1e21_V_per_m2": 2.9, "asymmetry": 0.34}, "Ag2": {"Vzz_1e21_V_per_m2": 12.5, "asymmetry": 0.7}, "Au1": {"Vzz_1e21_V_per_m2": 24.8, "asymmetry": 0.01, "Vzz_axis": "along a", "isotope": "197Au", "quadrupole_coupling_size_MHz": 328, "highest_NQR_line_MHz": 164}, "Au2": {"Vzz_1e21_V_per_m2": -20.0, "asymmetry": 0.34, "Vzz_axis": "along c (towards a neighbouring Ag)", "isotope": "197Au", "quadrupole_coupling_size_MHz": 264, "highest_NQR_line_MHz": 135}}}, "ground_state": {"method": "r²SCAN", "program": "dft", "energy_above_hull_meV_per_atom": 35, "magnetic_order": "none"}, "notes_on_the_results": {"notes": ["By Löwdin's projections in the DFT code, Au1's d orbitals hold 9.76 electrons, and dxy + dx²−y² − (dxz + dyz)/2 − dz² is −0.01, with z along the axis of Vzz; Au2's d orbitals hold 9.76 electrons, and dxy + dx²−y² − (dxz + dyz)/2 − dz² is 0.00, with z along the axis of Vzz. These counts move charge from anions to cations, so they compare only between sites with like neighbours, and to about 0.03 electron. A positive imbalance makes Vzz more positive, but uneven p orbitals, which aren't counted, often outweigh it.", "The gradient at Au1 and Au2 is less sure than the known error says. Those of linear gold(I) were 11 to 38% too small, and those of square-planar gold(III) up to 1.9 mm/s off, most of all where the measured one is near zero.", "At Ba1, Ba2, Ag1 and Ag2, a coarser mesh of k-points may change the gradient by up to a quarter, or by 0.04 × 10²¹ V/m² where it is small."]}, "run_times": {"this_property": ["r²SCAN single point with electric field gradients (11 atoms, 675 k-points): 2.9 min on 4 vCPUs (Intel Xeon).", "r²SCAN single point with electric field gradients on a coarser k-mesh as a check (11 atoms, 288 k-points): 72 s on 4 vCPUs (Intel Xeon).", "r²SCAN single point (11 atoms, 288 k-points): 50 s on 4 vCPUs (AMD EPYC).", "Together these used 20 vCPU-minutes."]}}